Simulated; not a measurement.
{"material": "amorphous Sn₆₇Ge₁₈Zn₉Al₆ oxide", "nominal_atomic_percent": {"Al": 2.08, "Ge": 6.25, "O": 65.28, "Sn": 23.26, "Zn": 3.12}, "how_its_cells_were_made": "The learned potential PET-MAD-S 1.6 cooled 6 melts of about 99 atoms (starting temperature 2900 to 3700 K) at 63 to 82 K/ps, with its pressure corrected to DFT's, to 45% of their starting temperature, and then to 300 K in a few ps. VASP, in r²SCAN+rVV10 without spin, then relaxed each glass's atoms and volume at 0 K. Springs kept the hot anions from pairing. So fast a quench leaves more disorder than a real glass has, and the composition may really crystallise or unmix.", "cell": "Number 2 of 6. One cell's values scatter about the glass's.", "atoms_in_the_cell": {"Al": 2, "Ge": 6, "O": 64, "Sn": 23, "Zn": 3}, "structure": {"method": "A learned potential's quench, last relaxed in r²SCAN+rVV10 by our DFT code.", "cubic_cell_side_angstrom": 10.673, "positions_angstrom": {"Al": [[3.63, 9.52, 10.53], [0.07, 2.98, 0.98]], "Ge": [[0.49, 6.45, 4.83], [10.3, 5.19, 9.65], [1.25, 2.41, 3.69], [9.53, 10.56, 1.12], [6.1, 9.99, 6.54], [1.73, 10.14, 2.33]], "O": [[3.23, 10.45, 1.3], [6.26, 8.17, 1.3], [4.62, 5.3, 3.59], [4.87, 2.35, 7.45], [0.54, 10.27, 7.66], [4.03, 7.91, 10.09], [2.2, 6.72, 5.36], [6.96, 7.73, 9.47], [9.73, 1.48, 8.46], [9.31, 5.56, 2.31], [2.64, 3.46, 3.87], [7.25, 5.15, 3.94], [3.67, 4.64, 8.88], [4.19, 8.29, 3.17], [1.65, 4.1, 0.92], [4.44, 3.25, 1.73], [9.09, 5.6, 8.48], [1.18, 1.97, 0.02], [0.9, 4.47, 8.76], [7.63, 10.31, 3.89], [8.44, 2.96, 5.32], [9.42, 1.65, 0.77], [6.1, 5.37, 9.34], [3.97, 2.15, 9.92], [2.33, 9.18, 6.49], [0.56, 1.88, 5.16], [2.14, 6.96, 8.3], [5.52, 2.68, 4.47], [1.39, 6.0, 2.99], [3.65, 5.87, 0.83], [9.03, 8.04, 1.43], [10.49, 9.99, 10.46], [9.58, 3.88, 10.6], [9.55, 8.57, 8.33], [7.65, 2.79, 2.8], [6.52, 5.47, 1.4], [7.19, 0.73, 6.36], [7.47, 8.92, 6.85], [6.85, 7.67, 3.94], [5.2, 10.4, 10.5], [7.81, 10.38, 1.19], [7.45, 3.18, 8.3], [9.92, 10.24, 5.65], [10.42, 7.15, 6.33], [5.56, 0.63, 2.64], [1.96, 1.91, 8.22], [1.55, 8.55, 1.48], [10.46, 10.33, 2.59], [5.14, 9.76, 5.1], [1.86, 1.26, 2.57], [5.02, 10.07, 7.87], [4.98, 4.74, 6.31], [0.4, 6.51, 10.58], [10.57, 3.1, 2.76], [6.43, 2.42, 10.61], [2.61, 10.24, 9.29], [10.34, 7.69, 3.8], [1.95, 9.73, 4.07], [4.57, 7.27, 6.19], [2.41, 4.07, 6.43], [7.46, 6.0, 6.48], [3.16, 1.07, 5.98], [10.37, 4.9, 5.01], [7.73, 0.12, 9.09]], "Sn": [[0.12, 7.16, 1.86], [5.97, 3.98, 2.78], [3.24, 5.73, 7.06], [7.22, 1.55, 4.44], [3.67, 0.84, 8.02], [4.79, 1.38, 0.98], [2.94, 4.85, 2.38], [6.94, 9.46, 10.38], [7.71, 6.81, 2.32], [5.4, 6.57, 0.06], [0.81, 8.22, 7.55], [9.07, 4.11, 3.75], [3.92, 3.03, 5.68], [1.28, 0.15, 5.74], [8.28, 2.13, 9.79], [5.88, 9.38, 3.14], [3.37, 8.42, 4.94], [8.12, 7.23, 7.88], [5.92, 6.14, 5.15], [5.53, 3.53, 8.99], [0.78, 0.63, 9.33], [8.95, 10.47, 7.43], [2.28, 3.39, 9.67]], "Zn": [[2.39, 6.72, 10.25], [8.26, 4.19, 6.88], [9.35, 9.37, 4.05]]}}, "density": {"method": "The volume that VASP's r²SCAN+rVV10 gave after the learned potential's quench.", "known_error": "It was 4% from the measured density (root mean square) in 45 oxide glasses and dense films.", "g_per_cm3": 6.07}, "thermal_conductivity": {"method": "Calculated by the harmonic theory of Allen and Feldman, in r²SCAN+rVV10 without spin, by our plane-wave PAW DFT code. That relaxed the cell's atoms again at its volume, to 0.003 eV/Å, and found its force constants by perturbation theory, at 500 eV and Γ. They were interpolated to 4×4×4 wavevectors, with the long-ranged forces of the Born charges. A mode's diffusivity sums its couplings to the others by the heat flux, and we gave that sum's delta function a Gaussian's standard deviation of 1.2 meV, which is four spacings of the lower half of the modes. The modes have Bose–Einstein statistics, and the structure is frozen at every temperature. Anharmonicity, the long free paths of sound waves, any electrons' heat and a film's interfaces are left out.", "known_error": "It usually reads low, and it failed its check on films. For about 55 bulk oxide glasses at room temperature, it gave a median 0.8 of the measured value, and 0.65 to 1.1 for eight in ten. About a quarter of those were measured as diffusivities, which we multiplied by our own heat capacities. For 19 oxide and nitride films the median was 0.8 too, but that range was 0.5 to 1.6, and it predicted the changes between one laboratory's films no better than assuming none. In–Zn and In–Ga–Zn oxides read 0.45 to 0.75, and no oxide of Hf or Zr could be checked. Other temperatures are nearly unchecked, and the cold values can be much lower still, as Si₃N₄'s was at 100 K.", "at_300_k_w_per_m_k": 0.758, "along_x_y_and_z_at_300_k_w_per_m_k": [0.803, 0.775, 0.695], "by_temperature_w_per_m_k": {"100 K": 0.404, "150 K": 0.543, "200 K": 0.641, "250 K": 0.71, "300 K": 0.758, "400 K": 0.818, "500 K": 0.851, "600 K": 0.871}}, "dielectric_response": {"method": "Perturbation theory in r²SCAN+rVV10 by our DFT code, on a shifted 2×2×2 mesh, with the ions' part from the harmonic modes at Γ. One soft mode can dominate that part in a cell.", "known_error": "These weren't themselves checked against measurements. In 356 oxide cells both constants were a median 2% above those of a method in VASP, whose static constant erred by about 25% against measured oxides. That one was 1.6 to 1.8 times too high for five of nine films with much La or Zr, and only 0.4 to 0.6 of the four highest measured constants, those of Nb₂O₅, SrTa₂O₆, LaLuO₃ and a bismuth borate.", "electronic_dielectric_constant": 4.05, "static_dielectric_constant": 13.4, "mean_born_charges_e": {"Al": 2.96, "Ge": 3.57, "O": -2.0, "Sn": 4.07, "Zn": 2.32}}, "run_times": ["r²SCAN+rVV10 relaxation, perturbation theory with a field and Allen–Feldman sums in our DFT code (98 atoms): 458 s on 16 vCPUs (AMD EPYC)."]}